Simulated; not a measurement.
{"material": "Cu on InGaAs₂(110)", "family": "semiconductors under one contact", "design": {"semiconductor": "InGaAs2", "face": "(110)", "contact": "Cu"}, "name": "Cu on InGaAs₂(110)", "semiconductor": "InGaAs2", "semiconductor_face": "(110)", "contact": "Cu", "contact_structure": "fcc", "contact_space_group": "Fm-3m", "spin": "none, so any magnetic order is left out", "terminating_element": null, "segregated_element": null, "method": "Periodic cells of alternating semiconductor and contact, each with two interfaces and its own orientation of the contact, which takes the strain. The learned potential PET-MAD chose each cell's endings and arrangement. Our DFT code then relaxed all but the semiconductor's middle in r²SCAN (PAW, 480 eV). A barrier joins r²SCAN's Fermi level to the bulk's HSE06 band edges through the electrostatic potential in that middle, with spin–orbit coupling in the valence edge. It and the interface energy are means of the cell's two interfaces. The interface energy is against the bulk semiconductor and the strained contact, whose strain energy is the learned potential's, at the chemical potentials given, which are in the middle of any range that is left free, and against the pure element for any added atoms. That with no reservoir has each cell at the potentials that favour it least, of those that the two crystals allow with the difference between the two mixed elements held as given. A relaxation has settled once its forces are under 0.12 eV/Å and the next step promises under 0.03 eV, or once they are under 0.35 eV/Å and two steps have gained under 0.03 eV.", "check_against_measurements": {"summary": "The calculated electron barriers were compared with 84 published values, for cleanly laid metals and a few silicides on 16 semiconductors, and their difference between two semiconductors under one contact was 0.42 eV off (root mean square), or 0.38 eV without two partly finished cases. Diamond, SiC, GaN and ZnO were then set aside, as their barriers had been 0.6 to 1.2 eV off in separate checks of changing the contact, and on the other eleven it was 0.30 eV off, against 0.58 eV for predicting none, with barriers that were 0.16 eV too low on average, and nearly 0.4 eV on ZnS, ZnTe and CdTe. The difference between two contacts on one III–V crystal was worse than predicting none, and so was that between two nitrides or other such compounds on Si or Ge. On Ge, counting a later comparison, six of the seven contacts that were calculated under 0.35 eV measure 0.49 to 0.60. The ordered alloys, InAs, GaSb, AlSb, AlP, BP, BAs, BeTe, CdSe, the polar faces of CdS, compound contacts on any of these but Si and Ge, hole barriers, interface energies and the effect of changing the face are unchecked.", "properties": {"electron barrier": {"bar": "missed, with an error in a change of 0.42 eV, against a bar of 0.40 and 1.50 for predicting no change, once two partly finished cases are counted", "least_change_taken_as_resolved": "0.45 eV"}}, "failed": {"a barrier's change between two contacts on one III–V crystal": "an error in a change of 0.22 eV, against a bar of 0.40 and 0.17 for predicting no change", "a barrier's change between two nitrides or other such compounds on Si or Ge": "an error in a change of 0.36 eV, against a bar of 0.40 and 0.26 for predicting no change"}}, "notes": ["arsenic's chemical potential is against its layers as r²SCAN relaxed them, which lie much further apart than in grey arsenic", "every interface is clean and at 0 K; the search lets the outer 3 to 4 Å of each crystal mix, which for a reactive metal can take up most or all of the contact, as that may be only 11 Å thick", "the search is short and can miss the lowest arrangement, and the barriers have no image lowering or band bending", "the k-mesh is shifted to leave out the zone's centre, so states at a band's very edge aren't sampled; a negative barrier means that the Fermi level lies in the band, and its size is rough", "VASP supplied the band edges' small steps from the k-mesh to the true extrema, and the spin–orbit shift", "the two mixed elements' chemical potentials differ as the energies of formation of InAs and GaAs do, or as nearly as the contact allows", "InGaAs₂ is an ordered crystal, which stands for the alloy with equal parts"], "caution": "Some of these results are doubtful; see the notes after them.", "electron_barrier_eV": 0.01, "hole_barrier_eV": 0.51, "hse06_band_gap_eV": 0.52, "interface_energy_J_per_m2": 1.06, "interface_energy_with_no_reservoir_J_per_m2": 1.07, "values_are": "means over the cells", "cells_without_a_result": 0, "barrier_standard_error_eV": 0.07, "barrier_standard_error_is": "from the 0.14 eV by which such a contact's cells usually scatter", "chemical_potentials_against_the_elements_eV": {"In": -0.36, "Ga": -0.49, "As": -0.36, "Cu": 0.0}, "cells": [{"contact_face": "(110)", "contact_strains_percent": [1.4, 0.6], "area_angstrom2": 73.8, "formula": "As34Cu77Ga17In16", "electron_barrier_eV": 0.07, "hole_barrier_eV": 0.45, "interface_energy_J_per_m2": 1.09, "k_mesh": [4, 4, 1], "largest_force_eV_per_angstrom": 0.036, "relaxation_settled": true, "thickest_mixed_layer_angstrom": 0.8, "contact_atoms": 77, "contact_atoms_over_3.6_angstrom_from_the_semiconductors": 45, "structure_from_the_learned_potential": {"lattice_angstrom": [[4.154, 5.92, 0.0], [-8.308, 5.92, 0.0], [-0.759, -2.16, 35.059]], "species": ["Cu", "Cu", "Cu", "Cu", "Cu", "Cu", "Cu", "Cu", "Cu", "Cu", "Cu", "Cu", "Cu", "Cu", "Cu", "Cu", "Cu", "Cu", "Cu", "Cu", "Cu", "As", "Ga", "Cu", "As", "Ga", "In", "As", "As", "In", "As", "In", "Ga", "Ga", "As", "Ga", "As", "As", "As", "In", "As", "In", "As", "In", "Ga", "As", "Ga", "As", "Ga", "As", "As", "In", "As", "In", "As", "In", "Ga", "As", "Ga", "As", "Ga", "As", "As", "In", "As", "In", "As", "In", "Ga", "As", "Ga", "As", "Ga", "As", "As", "As", "As", "In", "In", "In", "Ga", "Ga", "Ga", "As", "As", "As", "As", "Cu", "As", "In", "Cu", "Cu", "Cu", "Cu", "Cu", "Cu", "Cu", "Cu", "Cu", "Cu", "Cu", "Cu", "Cu", "Cu", "Cu", "Cu", "Cu", "Cu", "Cu", "Cu", "Cu", "Cu", "Cu", "Cu", "Cu", "Cu", "Cu", "Cu", "Cu", "Cu", "Cu", "Cu", "Cu", "Cu", "Cu", "Cu", "Cu", "Cu", "Cu", "Cu", "Cu", "Cu", "Cu", "Cu", "Cu", "Cu", "Cu", "Cu", "Cu", "Cu", "Cu", "Cu", "Cu", "Cu"], "cartesian_positions_angstrom": [[-1.926, 5.064, -14.508], [0.177, 8.02, -14.483], [-6.075, 8.045, -14.418], [-1.946, 9.528, -14.444], [0.142, 3.582, -14.437], [-4.01, 6.524, -14.391], [2.258, 6.552, -14.405], [-4.018, 10.969, -14.378], [-1.931, 7.306, -13.306], [0.18, 5.764, -13.253], [-4.011, 4.312, -13.254], [-1.929, 2.89, -13.187], [-6.099, 5.801, -13.112], [0.169, 1.378, -13.111], [-4.027, 8.744, -13.041], [2.228, 4.338, -13.034], [-1.961, 5.057, -12.034], [0.187, 8.07, -11.969], [-1.894, 9.553, -11.968], [2.249, 6.699, -11.886], [0.081, 3.556, -11.874], [-6.07, 7.971, -11.836], [-4.015, 11.075, -11.776], [-4.17, 6.208, -11.585], [-2.046, 7.304, -10.942], [0.204, 5.902, -10.804], [-2.263, 2.719, -9.828], [-4.092, 4.722, -9.557], [-4.173, 10.564, -9.325], [-6.159, 8.865, -9.279], [-0.108, 4.279, -9.074], [-2.009, 9.157, -8.997], [-4.116, 5.853, -7.32], [-4.213, 11.912, -7.246], [2.042, 7.371, -7.411], [0.035, 5.948, -7.195], [-6.197, 7.224, -7.269], [-2.061, 7.257, -7.219], [-4.154, 4.557, -5.193], [-2.077, 8.88, -5.193], [-4.154, 10.478, -5.193], [-6.231, 8.88, -5.193], [0.0, 4.557, -5.193], [-2.077, 2.96, -5.193], [-4.154, 5.92, -3.116], [-2.077, 7.283, -3.116], [-8.308, 5.92, -3.116], [-6.231, 7.283, -3.116], [0.0, 5.92, -3.116], [2.077, 7.283, -3.116], [-4.154, 4.557, -1.038], [-2.077, 8.88, -1.038], [-4.154, 10.478, -1.038], [-6.231, 8.88, -1.038], [0.0, 4.557, -1.038], [-2.077, 2.96, -1.038], [-4.154, 5.92, 1.038], [-2.077, 7.283, 1.038], [-8.308, 5.92, 1.038], [-6.231, 7.283, 1.038], [0.0, 5.92, 1.038], [2.077, 7.283, 1.038], [-4.154, 4.557, 3.116], [-2.077, 8.88, 3.116], [-4.154, 10.478, 3.116], [-6.231, 8.88, 3.116], [0.0, 4.557, 3.116], [-2.077, 2.96, 3.116], [-4.154, 5.92, 5.193], [-2.077, 7.283, 5.193], [-8.308, 5.92, 5.193], [-6.231, 7.283, 5.193], [0.0, 5.92, 5.193], [2.077, 7.283, 5.193], [-4.115, 10.389, 7.183], [-4.174, 4.56, 7.208], [-0.034, 4.505, 7.223], [-6.244, 8.854, 7.339], [-2.121, 2.934, 7.324], [-2.038, 8.792, 7.373], [-4.043, 11.811, 9.12], [-4.157, 6.047, 9.148], [-0.077, 5.836, 9.264], [2.077, 7.105, 9.355], [-6.249, 7.354, 9.56], [-2.072, 7.346, 9.637], [-4.416, 4.209, 10.826], [-2.208, 2.979, 10.821], [-0.159, 4.262, 11.261], [-4.684, 10.828, 11.503], [-0.647, 7.888, 11.75], [-6.796, 8.183, 11.748], [-4.792, 6.59, 11.82], [-2.511, 9.417, 11.841], [1.492, 6.59, 11.789], [-2.505, 5.138, 11.921], [-0.601, 1.43, 13.04], [-6.827, 5.895, 13.098], [1.498, 4.366, 13.067], [-4.705, 8.747, 13.106], [-2.689, 7.292, 13.143], [-0.544, 5.854, 13.129], [-4.745, 4.427, 13.189], [-2.749, 2.857, 13.171], [-4.756, 11.038, 14.306], [-6.833, 8.078, 14.299], [-2.685, 9.572, 14.352], [-0.617, 3.623, 14.323], [-0.638, 8.06, 14.342], [1.504, 6.6, 14.327], [-4.755, 6.603, 14.389], [-2.659, 5.118, 14.415], [1.475, 4.378, 15.575], [-0.586, 1.423, 15.587], [-0.586, 5.862, 15.608], [-2.686, 2.897, 15.614], [-2.691, 7.35, 15.64], [-4.764, 4.372, 15.642], [-4.768, 8.829, 15.628], [-6.836, 5.858, 15.619], [-0.598, 3.641, 16.835], [1.488, 6.598, 16.839], [-2.685, 5.128, 16.882], [-0.609, 8.081, 16.847], [-4.768, 6.604, 16.892], [-2.693, 9.566, 16.882], [-6.832, 8.083, 16.857], [-4.756, 11.045, 16.852], [-2.682, 2.898, 18.087], [-0.596, 5.866, 18.09], [-4.772, 4.384, 18.144], [-2.691, 7.352, 18.125], [-6.837, 5.873, 18.144], [-4.768, 8.82, 18.152], [-0.595, 1.422, 18.111], [1.481, 4.381, 18.105], [-0.615, 8.08, 19.33], [-2.682, 5.131, 19.345], [-2.696, 9.576, 19.404], [-4.76, 6.595, 19.426], [-4.755, 11.039, 19.391], [-6.842, 8.099, 19.412], [1.483, 6.593, 19.343], [-0.593, 3.652, 19.331]]}, "structure_relaxed_in_r2scan": {"lattice_angstrom": [[4.154, 5.92, 0.0], [-8.308, 5.92, 0.0], [-0.751, -2.141, 35.092]], "species": ["Cu", "Cu", "Cu", "Cu", "Cu", "Cu", "Cu", "Cu", "Cu", "Cu", "Cu", "Cu", "Cu", "Cu", "Cu", "Cu", "Cu", "Cu", "Cu", "Cu", "Cu", "As", "Ga", "Cu", "As", "Ga", "In", "As", "As", "In", "As", "In", "Ga", "Ga", "As", "Ga", "As", "As", "As", "In", "As", "In", "As", "In", "Ga", "As", "Ga", "As", "Ga", "As", "As", "In", "As", "In", "As", "In", "Ga", "As", "Ga", "As", "Ga", "As", "As", "In", "As", "In", "As", "In", "Ga", "As", "Ga", "As", "Ga", "As", "As", "As", "As", "In", "In", "In", "Ga", "Ga", "Ga", "As", "As", "As", "As", "Cu", "As", "In", "Cu", "Cu", "Cu", "Cu", "Cu", "Cu", "Cu", "Cu", "Cu", "Cu", "Cu", "Cu", "Cu", "Cu", "Cu", "Cu", "Cu", "Cu", "Cu", "Cu", "Cu", "Cu", "Cu", "Cu", "Cu", "Cu", "Cu", "Cu", "Cu", "Cu", "Cu", "Cu", "Cu", "Cu", "Cu", "Cu", "Cu", "Cu", "Cu", "Cu", "Cu", "Cu", "Cu", "Cu", "Cu", "Cu", "Cu", "Cu", "Cu", "Cu", "Cu", "Cu", "Cu", "Cu"], "cartesian_positions_angstrom": [[-1.932, 5.064, -14.534], [0.165, 8.01, -14.503], [-6.073, 8.037, -14.434], [-1.958, 9.521, -14.465], [0.135, 3.568, -14.451], [-4.01, 6.517, -14.409], [2.244, 6.538, -14.424], [-4.025, 10.959, -14.391], [-1.947, 7.299, -13.308], [0.159, 5.752, -13.271], [-4.019, 4.302, -13.261], [-1.947, 2.879, -13.215], [-6.092, 5.799, -13.127], [0.164, 1.372, -13.122], [-4.031, 8.73, -13.061], [2.204, 4.329, -13.048], [-1.975, 5.046, -12.062], [0.176, 8.048, -11.997], [-1.89, 9.555, -11.975], [2.255, 6.704, -11.895], [0.036, 3.52, -11.871], [-6.083, 7.976, -11.834], [-4.017, 11.061, -11.769], [-4.182, 6.211, -11.575], [-2.046, 7.296, -10.943], [0.223, 5.882, -10.831], [-2.24, 2.745, -9.889], [-4.09, 4.733, -9.541], [-4.179, 10.579, -9.307], [-6.162, 8.866, -9.267], [-0.103, 4.293, -9.051], [-2.008, 9.165, -9.014], [-4.109, 5.852, -7.321], [-4.226, 11.928, -7.23], [2.044, 7.398, -7.414], [0.052, 5.964, -7.188], [-6.199, 7.219, -7.253], [-2.053, 7.269, -7.224], [-4.154, 4.557, -5.193], [-2.077, 8.88, -5.193], [-4.154, 10.478, -5.193], [-6.231, 8.88, -5.193], [0.0, 4.557, -5.193], [-2.077, 2.96, -5.193], [-4.154, 5.92, -3.116], [-2.077, 7.283, -3.116], [-8.308, 5.92, -3.116], [-6.231, 7.283, -3.116], [0.0, 5.92, -3.116], [2.077, 7.283, -3.116], [-4.154, 4.557, -1.038], [-2.077, 8.88, -1.038], [-4.154, 10.478, -1.038], [-6.231, 8.88, -1.038], [0.0, 4.557, -1.038], [-2.077, 2.96, -1.038], [-4.154, 5.92, 1.038], [-2.077, 7.283, 1.038], [-8.308, 5.92, 1.038], [-6.231, 7.283, 1.038], [0.0, 5.92, 1.038], [2.077, 7.283, 1.038], [-4.154, 4.557, 3.116], [-2.077, 8.88, 3.116], [-4.154, 10.478, 3.116], [-6.231, 8.88, 3.116], [0.0, 4.557, 3.116], [-2.077, 2.96, 3.116], [-4.154, 5.92, 5.193], [-2.077, 7.283, 5.193], [-8.308, 5.92, 5.193], [-6.231, 7.283, 5.193], [0.0, 5.92, 5.193], [2.077, 7.283, 5.193], [-4.11, 10.383, 7.168], [-4.168, 4.578, 7.214], [-0.026, 4.481, 7.201], [-6.229, 8.846, 7.336], [-2.129, 2.932, 7.32], [-2.025, 8.792, 7.379], [-4.026, 11.771, 9.159], [-4.142, 6.075, 9.162], [-0.081, 5.787, 9.265], [2.066, 7.056, 9.33], [-6.25, 7.367, 9.552], [-2.032, 7.342, 9.614], [-4.438, 4.226, 10.804], [-2.266, 2.958, 10.763], [-0.21, 4.213, 11.28], [-4.695, 10.844, 11.553], [-0.64, 7.906, 11.736], [-6.802, 8.194, 11.738], [-4.802, 6.597, 11.817], [-2.522, 9.443, 11.808], [1.507, 6.606, 11.8], [-2.518, 5.099, 11.929], [-0.609, 1.446, 13.051], [-6.827, 5.914, 13.102], [1.489, 4.378, 13.067], [-4.704, 8.738, 13.109], [-2.685, 7.292, 13.104], [-0.548, 5.873, 13.119], [-4.751, 4.435, 13.173], [-2.755, 2.86, 13.159], [-4.754, 11.049, 14.321], [-6.831, 8.085, 14.296], [-2.686, 9.568, 14.327], [-0.627, 3.629, 14.316], [-0.641, 8.067, 14.319], [1.495, 6.603, 14.32], [-4.748, 6.607, 14.373], [-2.666, 5.123, 14.407], [1.463, 4.386, 15.573], [-0.584, 1.438, 15.592], [-0.589, 5.861, 15.611], [-2.686, 2.897, 15.606], [-2.685, 7.352, 15.637], [-4.764, 4.369, 15.635], [-4.767, 8.836, 15.625], [-6.826, 5.855, 15.615], [-0.593, 3.648, 16.852], [1.492, 6.602, 16.843], [-2.676, 5.122, 16.884], [-0.601, 8.081, 16.85], [-4.767, 6.614, 16.882], [-2.7, 9.566, 16.884], [-6.831, 8.093, 16.854], [-4.76, 11.05, 16.859], [-2.673, 2.896, 18.093], [-0.592, 5.872, 18.1], [-4.773, 4.394, 18.135], [-2.685, 7.354, 18.127], [-6.838, 5.879, 18.137], [-4.769, 8.825, 18.16], [-0.59, 1.426, 18.121], [1.488, 4.383, 18.109], [-0.613, 8.094, 19.346], [-2.68, 5.14, 19.367], [-2.693, 9.591, 19.419], [-4.762, 6.602, 19.43], [-4.749, 11.041, 19.412], [-6.844, 8.101, 19.425], [1.491, 6.598, 19.356], [-0.583, 3.652, 19.356]]}}, {"contact_face": "(110)", "contact_strains_percent": [-0.2, -0.9], "area_angstrom2": 98.4, "formula": "As52Cu109Ga24In28", "electron_barrier_eV": 0.0, "hole_barrier_eV": 0.52, "interface_energy_J_per_m2": 1.06, "k_mesh": [4, 2, 1], "largest_force_eV_per_angstrom": 0.036, "relaxation_settled": true, "thickest_mixed_layer_angstrom": 0.6, "contact_atoms": 109, "contact_atoms_over_3.6_angstrom_from_the_semiconductors": 64, "structure_from_the_learned_potential": {"lattice_angstrom": [[8.308, 0.0, 0.0], [0.0, 11.84, 0.0], [-0.042, 4.172, 39.646]], "species": ["Cu", "Cu", "Cu", "Cu", "Cu", "Cu", "Cu", "Cu", "Cu", "Cu", "Cu", "Cu", "Cu", "Cu", "Cu", "Cu", "Cu", "Cu", "Cu", "Cu", "Cu", "Cu", "Cu", "Cu", "Cu", "Cu", "Cu", "Cu", "Cu", "Cu", "Cu", "Cu", "In", "As", "As", "Cu", "In", "In", "As", "In", "As", "As", "Ga", "Ga", "Ga", "As", "As", "Ga", "As", "As", "As", "As", "In", "As", "In", "In", "In", "Ga", "Ga", "Ga", "Ga", "As", "As", "As", "As", "As", "In", "As", "In", "As", "In", "As", "In", "Ga", "As", "Ga", "As", "Ga", "As", "Ga", "As", "As", "In", "As", "In", "As", "In", "As", "In", "Ga", "As", "Ga", "As", "Ga", "As", "Ga", "As", "As", "In", "As", "In", "As", "In", "As", "In", "Ga", "As", "Ga", "As", "Ga", "As", "Ga", "As", "As", "As", "As", "As", "In", "In", "In", "In", "Ga", "As", "Ga", "Ga", "Ga", "As", "As", "As", "As", "As", "In", "In", "As", "As", "Cu", "In", "In", "Cu", "Cu", "Cu", "Cu", "Cu", "Cu", "Cu", "Cu", "Cu", "Cu", "Cu", "Cu", "Cu", "Cu", "Cu", "Cu", "Cu", "Cu", "Cu", "Cu", "Cu", "Cu", "Cu", "Cu", "Cu", "Cu", "Cu", "Cu", "Cu", "Cu", "Cu", "Cu", "Cu", "Cu", "Cu", "Cu", "Cu", "Cu", "Cu", "Cu", "Cu", "Cu", "Cu", "Cu", "Cu", "Cu", "Cu", "Cu", "Cu", "Cu", "Cu", "Cu", "Cu", "Cu", "Cu", "Cu", "Cu", "Cu", "Cu", "Cu", "Cu", "Cu", "Cu", "Cu", "Cu", "Cu", "Cu", "Cu", "Cu", "Cu", "Cu", "Cu", "Cu", "Cu", "Cu"], "cartesian_positions_angstrom": [[5.184, 6.651, -17.787], [2.931, 7.718, -17.777], [3.671, 3.396, -17.769], [0.636, 8.788, -17.757], [8.226, 1.277, -17.746], [4.422, 10.98, -17.731], [5.943, 2.356, -17.753], [1.379, 4.473, -17.723], [7.431, 5.56, -17.712], [2.178, 0.182, -17.696], [6.677, 9.898, -17.701], [3.299, 5.509, -16.599], [1.0, 6.662, -16.521], [0.266, 10.902, -16.51], [6.305, 0.278, -16.502], [5.608, 4.437, -16.482], [2.534, 9.81, -16.469], [4.808, 8.813, -16.449], [7.026, 7.752, -16.446], [4.057, 1.327, -16.415], [1.81, 2.356, -16.411], [7.837, 3.367, -16.39], [5.163, 6.56, -15.333], [4.403, 11.038, -15.297], [2.906, 7.577, -15.298], [8.224, 1.139, -15.237], [7.48, 5.623, -15.186], [2.149, 11.984, -15.184], [3.767, 3.437, -15.189], [0.584, 8.744, -15.173], [1.487, 4.588, -15.157], [6.676, 10.106, -15.075], [6.003, 2.322, -14.372], [3.594, 5.477, -13.911], [0.307, 10.95, -13.781], [1.185, 6.608, -13.786], [6.736, 7.892, -13.728], [1.799, 2.437, -13.67], [8.114, 4.344, -13.293], [2.395, 9.202, -13.314], [4.794, 10.183, -13.182], [6.272, 1.502, -11.68], [8.307, 11.927, -11.427], [4.044, 5.998, -11.412], [4.374, 11.812, -11.374], [2.212, 1.269, -11.405], [1.946, 7.333, -11.393], [8.268, 5.763, -11.246], [6.242, 7.159, -11.32], [4.157, 4.559, -9.399], [8.267, 10.536, -9.376], [4.166, 10.489, -9.302], [6.234, 2.954, -9.46], [0.051, 4.458, -9.216], [2.14, 2.912, -9.348], [6.227, 8.903, -9.346], [2.036, 8.959, -9.311], [4.166, 5.913, -7.284], [8.283, 11.868, -7.261], [0.013, 5.925, -7.233], [4.168, 11.847, -7.238], [6.215, 1.398, -7.317], [6.246, 7.283, -7.284], [2.087, 7.293, -7.283], [2.085, 1.343, -7.261], [0.0, 10.478, -5.193], [6.231, 8.88, -5.193], [0.0, 4.557, -5.193], [6.231, 2.96, -5.193], [4.154, 10.478, -5.193], [2.077, 8.88, -5.193], [4.154, 4.557, -5.193], [2.077, 2.96, -5.193], [0.0, 0.0, -3.116], [6.231, 7.283, -3.116], [0.0, 5.92, -3.116], [6.231, 1.363, -3.116], [4.154, 0.0, -3.116], [2.077, 7.283, -3.116], [4.154, 5.92, -3.116], [2.077, 1.363, -3.116], [0.0, 10.478, -1.038], [6.231, 8.88, -1.038], [0.0, 4.557, -1.038], [6.231, 2.96, -1.038], [4.154, 10.478, -1.038], [2.077, 8.88, -1.038], [4.154, 4.557, -1.038], [2.077, 2.96, -1.038], [0.0, 0.0, 1.038], [6.231, 7.283, 1.038], [0.0, 5.92, 1.038], [6.231, 1.363, 1.038], [4.154, 0.0, 1.038], [2.077, 7.283, 1.038], [4.154, 5.92, 1.038], [2.077, 1.363, 1.038], [0.0, 10.478, 3.116], [6.231, 8.88, 3.116], [0.0, 4.557, 3.116], [6.231, 2.96, 3.116], [4.154, 10.478, 3.116], [2.077, 8.88, 3.116], [4.154, 4.557, 3.116], [2.077, 2.96, 3.116], [0.0, 0.0, 5.193], [6.231, 7.283, 5.193], [0.0, 5.92, 5.193], [6.231, 1.363, 5.193], [4.154, 0.0, 5.193], [2.077, 7.283, 5.193], [4.154, 5.92, 5.193], [2.077, 1.363, 5.193], [0.019, 10.394, 7.181], [4.096, 4.523, 7.217], [4.167, 10.464, 7.257], [0.001, 4.591, 7.316], [6.228, 3.04, 7.204], [2.109, 8.859, 7.27], [6.215, 8.854, 7.309], [2.038, 2.892, 7.38], [0.058, 11.69, 9.234], [6.376, 1.327, 9.162], [4.219, 5.843, 9.262], [4.256, 11.866, 9.268], [8.204, 6.067, 9.304], [2.098, 7.241, 9.336], [2.102, 1.243, 9.513], [6.097, 7.393, 9.512], [4.413, 4.245, 11.16], [7.793, 10.272, 11.217], [1.651, 8.646, 11.48], [6.422, 2.33, 11.524], [4.808, 10.981, 11.63], [0.021, 5.323, 11.717], [2.192, 4.31, 11.885], [5.43, 8.109, 12.124], [2.25, 1.661, 12.182], [6.288, 4.559, 12.902], [6.991, 11.819, 12.921], [1.02, 10.869, 12.975], [0.21, 3.244, 13.01], [7.844, 7.473, 13.038], [3.366, 9.753, 13.054], [4.049, 5.552, 13.083], [1.772, 6.484, 13.093], [4.699, 1.018, 13.108], [4.373, 3.267, 14.213], [6.623, 2.191, 14.218], [7.407, 9.665, 14.239], [0.578, 1.125, 14.243], [1.411, 8.676, 14.261], [3.653, 7.632, 14.281], [2.838, 11.876, 14.315], [5.915, 6.598, 14.332], [2.123, 4.327, 14.358], [5.166, 10.784, 14.363], [8.151, 5.397, 14.369], [6.248, 4.35, 15.506], [7.029, 11.884, 15.51], [2.495, 2.194, 15.527], [0.972, 10.806, 15.532], [4.013, 5.446, 15.549], [7.822, 7.607, 15.57], [0.211, 3.247, 15.563], [5.529, 8.688, 15.585], [1.759, 6.515, 15.582], [3.253, 9.749, 15.582], [4.755, 1.15, 15.575], [5.142, 10.839, 16.842], [6.648, 2.202, 16.809], [4.373, 3.29, 16.796], [5.905, 6.514, 16.83], [7.41, 9.754, 16.818], [0.609, 1.118, 16.804], [8.156, 5.43, 16.832], [1.373, 8.67, 16.837], [2.871, 11.904, 16.835], [2.109, 4.348, 16.842], [3.642, 7.594, 16.826], [7.035, 11.905, 18.083], [0.226, 3.277, 18.106], [6.267, 4.35, 18.069], [7.784, 7.596, 18.103], [0.986, 10.814, 18.088], [2.494, 2.214, 18.09], [1.74, 6.51, 18.096], [3.251, 9.748, 18.098], [4.767, 1.148, 18.102], [4.004, 5.432, 18.09], [5.523, 8.672, 18.107], [0.612, 1.129, 19.359], [2.12, 4.364, 19.386], [8.159, 5.438, 19.359], [1.355, 8.652, 19.377], [2.875, 11.908, 19.358], [4.385, 3.292, 19.363], [3.624, 7.582, 19.349], [5.143, 10.833, 19.355], [6.657, 2.214, 19.38], [5.894, 6.509, 19.354], [7.403, 9.749, 19.375], [2.497, 2.215, 20.632], [4.012, 5.437, 20.642], [1.742, 6.502, 20.649], [3.242, 9.736, 20.593], [4.77, 1.156, 20.64], [6.279, 4.368, 20.622], [5.507, 8.667, 20.624], [7.029, 11.903, 20.639], [0.237, 3.291, 20.644], [7.775, 7.592, 20.652], [0.981, 10.807, 20.624]]}, "structure_relaxed_in_r2scan": {"lattice_angstrom": [[8.308, 0.0, 0.0], [0.0, 11.84, 0.0], [-0.042, 4.188, 39.659]], "species": ["Cu", "Cu", "Cu", "Cu", "Cu", "Cu", "Cu", "Cu", "Cu", "Cu", "Cu", "Cu", "Cu", "Cu", "Cu", "Cu", "Cu", "Cu", "Cu", "Cu", "Cu", "Cu", "Cu", "Cu", "Cu", "Cu", "Cu", "Cu", "Cu", "Cu", "Cu", "Cu", "In", "As", "As", "Cu", "In", "In", "As", "In", "As", "As", "Ga", "Ga", "Ga", "As", "As", "Ga", "As", "As", "As", "As", "In", "As", "In", "In", "In", "Ga", "Ga", "Ga", "Ga", "As", "As", "As", "As", "As", "In", "As", "In", "As", "In", "As", "In", "Ga", "As", "Ga", "As", "Ga", "As", "Ga", "As", "As", "In", "As", "In", "As", "In", "As", "In", "Ga", "As", "Ga", "As", "Ga", "As", "Ga", "As", "As", "In", "As", "In", "As", "In", "As", "In", "Ga", "As", "Ga", "As", "Ga", "As", "Ga", "As", "As", "As", "As", "As", "In", "In", "In", "In", "Ga", "As", "Ga", "Ga", "Ga", "As", "As", "As", "As", "As", "In", "In", "As", "As", "Cu", "In", "In", "Cu", "Cu", "Cu", "Cu", "Cu", "Cu", "Cu", "Cu", "Cu", "Cu", "Cu", "Cu", "Cu", "Cu", "Cu", "Cu", "Cu", "Cu", "Cu", "Cu", "Cu", "Cu", "Cu", "Cu", "Cu", "Cu", "Cu", "Cu", "Cu", "Cu", "Cu", "Cu", "Cu", "Cu", "Cu", "Cu", "Cu", "Cu", "Cu", "Cu", "Cu", "Cu", "Cu", "Cu", "Cu", "Cu", "Cu", "Cu", "Cu", "Cu", "Cu", "Cu", "Cu", "Cu", "Cu", "Cu", "Cu", "Cu", "Cu", "Cu", "Cu", "Cu", "Cu", "Cu", "Cu", "Cu", "Cu", "Cu", "Cu", "Cu", "Cu", "Cu", "Cu", "Cu", "Cu"], "cartesian_positions_angstrom": [[5.188, 6.634, -17.796], [2.938, 7.708, -17.789], [3.663, 3.389, -17.787], [0.639, 8.772, -17.769], [8.222, 1.254, -17.763], [4.422, 10.967, -17.743], [5.933, 2.338, -17.762], [1.375, 4.466, -17.722], [7.434, 5.543, -17.709], [2.173, 0.164, -17.714], [6.678, 9.878, -17.712], [3.294, 5.507, -16.619], [0.998, 6.654, -16.521], [0.272, 10.891, -16.541], [6.307, 0.257, -16.517], [5.6, 4.424, -16.501], [2.533, 9.805, -16.472], [4.808, 8.802, -16.448], [7.022, 7.742, -16.459], [4.044, 1.315, -16.435], [1.795, 2.344, -16.418], [7.839, 3.347, -16.41], [5.157, 6.536, -15.343], [4.407, 11.039, -15.306], [2.911, 7.575, -15.316], [8.216, 1.106, -15.234], [7.468, 5.606, -15.179], [2.145, 11.963, -15.186], [3.749, 3.441, -15.213], [0.569, 8.753, -15.183], [1.482, 4.598, -15.17], [6.686, 10.116, -15.087], [6.024, 2.402, -14.421], [3.601, 5.457, -13.91], [0.299, 10.924, -13.759], [1.164, 6.642, -13.813], [6.7, 7.893, -13.732], [1.801, 2.431, -13.692], [8.153, 4.378, -13.26], [2.409, 9.21, -13.347], [4.816, 10.193, -13.182], [6.272, 1.533, -11.685], [8.296, 11.937, -11.429], [4.055, 5.994, -11.422], [4.385, 11.825, -11.38], [2.203, 1.264, -11.406], [1.964, 7.342, -11.391], [8.283, 5.78, -11.229], [6.246, 7.157, -11.291], [4.154, 4.564, -9.387], [8.261, 10.545, -9.367], [4.167, 10.5, -9.297], [6.232, 2.962, -9.469], [0.052, 4.461, -9.2], [2.141, 2.907, -9.355], [6.226, 8.907, -9.341], [2.035, 8.972, -9.321], [4.163, 5.918, -7.284], [8.282, 11.869, -7.261], [0.016, 5.929, -7.232], [4.168, 11.848, -7.239], [6.214, 1.403, -7.319], [6.244, 7.282, -7.277], [2.086, 7.3, -7.286], [2.085, 1.344, -7.257], [0.0, 10.478, -5.193], [6.231, 8.88, -5.193], [0.0, 4.557, -5.193], [6.231, 2.96, -5.193], [4.154, 10.478, -5.193], [2.077, 8.88, -5.193], [4.154, 4.557, -5.193], [2.077, 2.96, -5.193], [0.0, 0.0, -3.116], [6.231, 7.283, -3.116], [0.0, 5.92, -3.116], [6.231, 1.363, -3.116], [4.154, 0.0, -3.116], [2.077, 7.283, -3.116], [4.154, 5.92, -3.116], [2.077, 1.363, -3.116], [0.0, 10.478, -1.038], [6.231, 8.88, -1.038], [0.0, 4.557, -1.038], [6.231, 2.96, -1.038], [4.154, 10.478, -1.038], [2.077, 8.88, -1.038], [4.154, 4.557, -1.038], [2.077, 2.96, -1.038], [0.0, 0.0, 1.038], [6.231, 7.283, 1.038], [0.0, 5.92, 1.038], [6.231, 1.363, 1.038], [4.154, 0.0, 1.038], [2.077, 7.283, 1.038], [4.154, 5.92, 1.038], [2.077, 1.363, 1.038], [0.0, 10.478, 3.116], [6.231, 8.88, 3.116], [0.0, 4.557, 3.116], [6.231, 2.96, 3.116], [4.154, 10.478, 3.116], [2.077, 8.88, 3.116], [4.154, 4.557, 3.116], [2.077, 2.96, 3.116], [0.0, 0.0, 5.193], [6.231, 7.283, 5.193], [0.0, 5.92, 5.193], [6.231, 1.363, 5.193], [4.154, 0.0, 5.193], [2.077, 7.283, 5.193], [4.154, 5.92, 5.193], [2.077, 1.363, 5.193], [0.012, 10.403, 7.176], [4.097, 4.515, 7.199], [4.172, 10.472, 7.248], [0.017, 4.585, 7.301], [6.236, 3.04, 7.208], [2.112, 8.873, 7.263], [6.214, 8.856, 7.312], [2.047, 2.874, 7.397], [0.06, 11.706, 9.237], [6.365, 1.33, 9.163], [4.208, 5.856, 9.242], [4.257, 11.86, 9.289], [8.204, 6.07, 9.292], [2.095, 7.25, 9.31], [2.112, 1.246, 9.528], [6.099, 7.391, 9.497], [4.395, 4.287, 11.153], [7.829, 10.263, 11.19], [1.703, 8.655, 11.48], [6.38, 2.336, 11.542], [4.864, 10.903, 11.598], [0.015, 5.299, 11.696], [2.176, 4.338, 11.87], [5.437, 8.144, 12.127], [2.285, 1.718, 12.24], [6.282, 4.572, 12.904], [7.002, 11.787, 12.924], [1.017, 10.873, 12.976], [0.193, 3.255, 13.012], [7.854, 7.477, 13.017], [3.348, 9.799, 13.069], [4.039, 5.56, 13.098], [1.767, 6.491, 13.089], [4.718, 0.962, 13.103], [4.369, 3.236, 14.209], [6.614, 2.178, 14.229], [7.404, 9.652, 14.268], [0.568, 1.125, 14.249], [1.401, 8.676, 14.274], [3.64, 7.636, 14.293], [2.837, 11.876, 14.325], [5.92, 6.605, 14.318], [2.121, 4.339, 14.348], [5.17, 10.771, 14.398], [8.149, 5.406, 14.375], [6.242, 4.35, 15.495], [7.034, 11.876, 15.53], [2.487, 2.203, 15.517], [0.973, 10.809, 15.533], [4.018, 5.431, 15.549], [7.821, 7.602, 15.58], [0.205, 3.249, 15.564], [5.522, 8.676, 15.598], [1.758, 6.51, 15.587], [3.248, 9.749, 15.596], [4.748, 1.136, 15.584], [5.136, 10.829, 16.861], [6.644, 2.203, 16.814], [4.373, 3.286, 16.804], [5.904, 6.505, 16.832], [7.406, 9.753, 16.835], [0.611, 1.123, 16.816], [8.155, 5.417, 16.837], [1.373, 8.671, 16.849], [2.863, 11.909, 16.839], [2.113, 4.342, 16.834], [3.638, 7.587, 16.833], [7.032, 11.912, 18.093], [0.226, 3.276, 18.11], [6.264, 4.346, 18.08], [7.785, 7.588, 18.107], [0.981, 10.812, 18.088], [2.491, 2.212, 18.088], [1.74, 6.505, 18.099], [3.25, 9.745, 18.106], [4.762, 1.15, 18.108], [4.004, 5.431, 18.093], [5.525, 8.666, 18.111], [0.609, 1.126, 19.362], [2.117, 4.364, 19.378], [8.155, 5.44, 19.362], [1.355, 8.646, 19.379], [2.875, 11.905, 19.358], [4.379, 3.288, 19.365], [3.626, 7.582, 19.35], [5.147, 10.836, 19.36], [6.655, 2.212, 19.38], [5.892, 6.51, 19.359], [7.406, 9.745, 19.377], [2.496, 2.213, 20.626], [4.008, 5.442, 20.636], [1.738, 6.507, 20.647], [3.242, 9.739, 20.593], [4.775, 1.155, 20.645], [6.272, 4.368, 20.625], [5.506, 8.666, 20.629], [7.032, 11.896, 20.642], [0.232, 3.288, 20.633], [7.771, 7.593, 20.656], [0.985, 10.805, 20.623]]}}, {"contact_face": "(311)", "contact_strains_percent": [4.6, -5.0], "area_angstrom2": 73.8, "formula": "As39Cu84Ga18In21", "electron_barrier_eV": 0.12, "hole_barrier_eV": 0.4, "interface_energy_J_per_m2": 0.99, "rough_electron_barriers_at_the_semiconductors_upper_and_lower_faces_from_the_field_in_its_middle_eV": [0.19, 0.05], "k_mesh": [4, 4, 1], "largest_force_eV_per_angstrom": 0.04, "relaxation_settled": true, "thickest_mixed_layer_angstrom": 2.1, "contact_atoms": 84, "contact_atoms_over_3.6_angstrom_from_the_semiconductors": 50, "structure_from_the_learned_potential": {"lattice_angstrom": [[4.154, 5.92, 0.0], [-8.308, 5.92, 0.0], [-3.964, -0.149, 40.256]], "species": ["Cu", "Cu", "Cu", "Cu", "Cu", "Cu", "Cu", "Cu", "Cu", "Cu", "Cu", "Cu", "Cu", "Cu", "Cu", "Cu", "Cu", "Cu", "Cu", "Cu", "Cu", "Cu", "Cu", "Cu", "Cu", "Cu", "Cu", "In", "As", "In", "As", "In", "As", "As", "Ga", "As", "Ga", "As", "Ga", "As", "As", "In", "As", "In", "In", "Ga", "Ga", "Ga", "As", "As", "As", "As", "In", "As", "In", "As", "In", "Ga", "As", "Ga", "As", "Ga", "As", "As", "In", "As", "In", "As", "In", "Ga", "As", "Ga", "As", "Ga", "As", "As", "In", "As", "In", "As", "In", "Ga", "As", "Ga", "As", "Ga", "As", "As", "As", "As", "In", "In", "In", "Ga", "Ga", "Ga", "As", "As", "As", "As", "Cu", "As", "In", "In", "In", "Cu", "Cu", "Cu", "Cu", "Cu", "Cu", "Cu", "As", "Cu", "Cu", "Cu", "Cu", "Cu", "Cu", "Cu", "Cu", "Cu", "Cu", "Cu", "Cu", "Cu", "Cu", "Cu", "Cu", "Cu", "Cu", "Cu", "Cu", "Cu", "Cu", "Cu", "Cu", "Cu", "Cu", "Cu", "Cu", "Cu", "Cu", "Cu", "Cu", "Cu", "Cu", "Cu", "Cu", "Cu", "Cu", "Cu", "Cu", "Cu", "Cu", "Cu", "Cu", "Cu", "Cu", "Cu", "Cu", "Cu"], "cartesian_positions_angstrom": [[-6.001, 6.915, -18.32], [-0.671, 4.402, -18.306], [-1.246, 8.63, -18.307], [-3.637, 7.783, -18.293], [-3.048, 3.537, -18.308], [4.074, 6.094, -18.288], [1.702, 5.183, -18.232], [0.325, 2.395, -17.29], [-2.609, 5.737, -17.257], [-0.235, 6.596, -17.253], [-3.186, 10.009, -17.231], [-4.985, 4.91, -17.226], [2.115, 7.413, -17.236], [-5.62, 9.067, -17.147], [-2.241, 7.914, -16.177], [-1.673, 3.658, -16.149], [3.058, 5.331, -16.108], [-6.964, 6.391, -16.11], [-4.61, 7.092, -16.087], [0.706, 4.476, -16.043], [0.108, 8.751, -16.077], [-3.535, 5.129, -15.123], [-0.608, 1.614, -15.136], [-1.176, 5.925, -15.103], [-4.101, 9.242, -15.064], [1.169, 6.708, -15.055], [-1.832, 10.373, -14.989], [-6.36, 8.334, -14.159], [-3.944, 11.383, -14.008], [-2.027, 8.081, -13.655], [0.088, 4.542, -13.548], [-2.209, 2.999, -13.525], [-4.455, 4.315, -13.121], [-6.174, 7.429, -11.572], [-4.084, 11.997, -11.48], [2.07, 7.299, -11.444], [0.057, 5.836, -11.362], [-2.113, 7.086, -11.312], [-4.275, 5.876, -11.252], [-4.122, 10.53, -9.447], [0.01, 4.52, -9.297], [-6.188, 8.922, -9.406], [-4.188, 4.523, -9.226], [-2.102, 8.869, -9.358], [-2.092, 2.956, -9.338], [-4.134, 11.842, -7.294], [0.001, 5.927, -7.25], [-4.168, 5.938, -7.216], [-6.222, 7.317, -7.312], [-2.087, 7.28, -7.27], [2.086, 7.273, -7.27], [-4.154, 4.557, -5.193], [-2.077, 8.88, -5.193], [-4.154, 10.478, -5.193], [-6.231, 8.88, -5.193], [0.0, 4.557, -5.193], [-2.077, 2.96, -5.193], [-4.154, 5.92, -3.116], [-2.077, 7.283, -3.116], [-8.308, 5.92, -3.116], [-6.231, 7.283, -3.116], [0.0, 5.92, -3.116], [2.077, 7.283, -3.116], [-4.154, 4.557, -1.038], [-2.077, 8.88, -1.038], [-4.154, 10.478, -1.038], [-6.231, 8.88, -1.038], [0.0, 4.557, -1.038], [-2.077, 2.96, -1.038], [-4.154, 5.92, 1.038], [-2.077, 7.283, 1.038], [-8.308, 5.92, 1.038], [-6.231, 7.283, 1.038], [0.0, 5.92, 1.038], [2.077, 7.283, 1.038], [-4.154, 4.557, 3.116], [-2.077, 8.88, 3.116], [-4.154, 10.478, 3.116], [-6.231, 8.88, 3.116], [0.0, 4.557, 3.116], [-2.077, 2.96, 3.116], [-4.154, 5.92, 5.193], [-2.077, 7.283, 5.193], [-8.308, 5.92, 5.193], [-6.231, 7.283, 5.193], [0.0, 5.92, 5.193], [2.077, 7.283, 5.193], [-4.203, 10.398, 7.188], [-4.115, 4.54, 7.229], [-0.003, 4.593, 7.287], [-2.065, 8.903, 7.271], [-2.045, 2.944, 7.296], [-6.292, 8.843, 7.322], [-4.276, 11.724, 9.234], [0.025, 6.052, 9.278], [-4.093, 5.866, 9.301], [-6.276, 7.06, 9.319], [-2.079, 7.371, 9.396], [2.125, 7.37, 9.47], [-4.606, 10.061, 11.135], [-2.124, 2.872, 11.346], [-3.874, 4.545, 11.378], [-0.187, 4.823, 11.627], [-2.044, 8.8, 11.658], [-6.461, 7.467, 11.862], [3.383, 6.384, 12.114], [-3.09, 6.184, 13.066], [2.228, 3.82, 13.104], [-5.38, 5.29, 13.166], [-0.156, 2.718, 13.185], [-3.618, 10.403, 13.259], [-0.778, 6.965, 13.277], [1.578, 7.674, 13.384], [-2.054, 4.143, 14.157], [-5.013, 7.565, 14.209], [-2.64, 8.322, 14.274], [0.297, 4.962, 14.303], [-7.346, 6.663, 14.285], [-0.288, 9.191, 14.336], [2.709, 5.808, 14.445], [-4.052, 5.5, 15.343], [1.33, 2.97, 15.343], [-2.249, 10.53, 15.377], [-4.623, 9.692, 15.41], [-1.723, 6.267, 15.415], [-1.061, 2.118, 15.447], [0.648, 7.121, 15.544], [-3.644, 7.671, 16.462], [-3.036, 3.489, 16.462], [-5.993, 6.841, 16.45], [-0.665, 4.307, 16.491], [-4.196, 11.897, 16.503], [-1.279, 8.492, 16.505], [1.702, 5.105, 16.562], [2.097, 7.33, 17.614], [-3.237, 9.852, 17.589], [-0.31, 6.452, 17.657], [-5.61, 9.001, 17.6], [-2.677, 5.639, 17.608], [0.333, 2.265, 17.555], [-5.031, 4.788, 17.56], [0.133, 8.678, 18.648], [3.103, 5.287, 18.674], [-2.252, 7.824, 18.677], [0.71, 4.422, 18.715], [-4.618, 6.973, 18.658], [-1.649, 3.609, 18.66], [-6.982, 6.142, 18.644], [-1.856, 10.021, 19.766], [1.103, 6.622, 19.782], [-4.226, 9.157, 19.772], [-1.285, 5.761, 19.825], [-6.607, 8.312, 19.778], [-3.645, 4.926, 19.781], [-0.66, 1.566, 19.76], [-3.816, 11.367, 20.831], [-0.864, 7.984, 20.828], [2.116, 4.59, 20.839], [-3.222, 7.113, 20.846], [-0.273, 3.742, 20.902], [-5.602, 6.298, 20.839], [-2.623, 2.897, 20.825]]}, "structure_relaxed_in_r2scan": {"lattice_angstrom": [[4.154, 5.92, 0.0], [-8.308, 5.92, 0.0], [-3.982, -0.178, 40.264]], "species": ["Cu", "Cu", "Cu", "Cu", "Cu", "Cu", "Cu", "Cu", "Cu", "Cu", "Cu", "Cu", "Cu", "Cu", "Cu", "Cu", "Cu", "Cu", "Cu", "Cu", "Cu", "Cu", "Cu", "Cu", "Cu", "Cu", "Cu", "In", "As", "In", "As", "In", "As", "As", "Ga", "As", "Ga", "As", "Ga", "As", "As", "In", "As", "In", "In", "Ga", "Ga", "Ga", "As", "As", "As", "As", "In", "As", "In", "As", "In", "Ga", "As", "Ga", "As", "Ga", "As", "As", "In", "As", "In", "As", "In", "Ga", "As", "Ga", "As", "Ga", "As", "As", "In", "As", "In", "As", "In", "Ga", "As", "Ga", "As", "Ga", "As", "As", "As", "As", "In", "In", "In", "Ga", "Ga", "Ga", "As", "As", "As", "As", "Cu", "As", "In", "In", "In", "Cu", "Cu", "Cu", "Cu", "Cu", "Cu", "Cu", "As", "Cu", "Cu", "Cu", "Cu", "Cu", "Cu", "Cu", "Cu", "Cu", "Cu", "Cu", "Cu", "Cu", "Cu", "Cu", "Cu", "Cu", "Cu", "Cu", "Cu", "Cu", "Cu", "Cu", "Cu", "Cu", "Cu", "Cu", "Cu", "Cu", "Cu", "Cu", "Cu", "Cu", "Cu", "Cu", "Cu", "Cu", "Cu", "Cu", "Cu", "Cu", "Cu", "Cu", "Cu", "Cu", "Cu", "Cu", "Cu", "Cu"], "cartesian_positions_angstrom": [[-5.997, 6.913, -18.325], [-0.67, 4.401, -18.309], [-1.247, 8.639, -18.301], [-3.631, 7.788, -18.287], [-3.041, 3.545, -18.313], [4.08, 6.094, -18.282], [1.706, 5.195, -18.237], [0.313, 2.393, -17.295], [-2.606, 5.728, -17.255], [-0.235, 6.595, -17.259], [-3.172, 10.016, -17.238], [-4.978, 4.912, -17.22], [2.113, 7.413, -17.238], [-5.613, 9.059, -17.152], [-2.243, 7.899, -16.175], [-1.684, 3.648, -16.15], [3.047, 5.323, -16.11], [-6.98, 6.39, -16.114], [-4.614, 7.08, -16.081], [0.689, 4.48, -16.059], [0.095, 8.758, -16.071], [-3.529, 5.12, -15.111], [-0.626, 1.608, -15.142], [-1.174, 5.913, -15.105], [-4.076, 9.253, -15.086], [1.151, 6.712, -15.066], [-1.821, 10.402, -14.98], [-6.377, 8.393, -14.173], [-3.946, 11.382, -14.009], [-2.024, 8.077, -13.658], [0.071, 4.533, -13.525], [-2.215, 2.974, -13.536], [-4.448, 4.294, -13.104], [-6.175, 7.433, -11.572], [-4.081, 11.994, -11.493], [2.066, 7.289, -11.427], [0.054, 5.822, -11.358], [-2.108, 7.084, -11.296], [-4.276, 5.888, -11.255], [-4.122, 10.535, -9.439], [0.012, 4.52, -9.283], [-6.184, 8.918, -9.407], [-4.186, 4.522, -9.231], [-2.106, 8.867, -9.357], [-2.089, 2.953, -9.34], [-4.132, 11.84, -7.296], [0.0, 5.926, -7.249], [-4.165, 5.93, -7.223], [-6.216, 7.313, -7.311], [-2.088, 7.28, -7.268], [2.086, 7.273, -7.267], [-4.154, 4.557, -5.193], [-2.077, 8.88, -5.193], [-4.154, 10.478, -5.193], [-6.231, 8.88, -5.193], [0.0, 4.557, -5.193], [-2.077, 2.96, -5.193], [-4.154, 5.92, -3.116], [-2.077, 7.283, -3.116], [-8.308, 5.92, -3.116], [-6.231, 7.283, -3.116], [0.0, 5.92, -3.116], [2.077, 7.283, -3.116], [-4.154, 4.557, -1.038], [-2.077, 8.88, -1.038], [-4.154, 10.478, -1.038], [-6.231, 8.88, -1.038], [0.0, 4.557, -1.038], [-2.077, 2.96, -1.038], [-4.154, 5.92, 1.038], [-2.077, 7.283, 1.038], [-8.308, 5.92, 1.038], [-6.231, 7.283, 1.038], [0.0, 5.92, 1.038], [2.077, 7.283, 1.038], [-4.154, 4.557, 3.116], [-2.077, 8.88, 3.116], [-4.154, 10.478, 3.116], [-6.231, 8.88, 3.116], [0.0, 4.557, 3.116], [-2.077, 2.96, 3.116], [-4.154, 5.92, 5.193], [-2.077, 7.283, 5.193], [-8.308, 5.92, 5.193], [-6.231, 7.283, 5.193], [0.0, 5.92, 5.193], [2.077, 7.283, 5.193], [-4.197, 10.392, 7.169], [-4.109, 4.55, 7.23], [-0.003, 4.594, 7.277], [-2.054, 8.906, 7.263], [-2.043, 2.946, 7.296], [-6.295, 8.84, 7.324], [-4.258, 11.721, 9.208], [0.01, 6.032, 9.305], [-4.08, 5.883, 9.305], [-6.272, 7.06, 9.303], [-2.077, 7.405, 9.389], [2.131, 7.333, 9.442], [-4.606, 10.1, 11.147], [-2.121, 2.822, 11.319], [-3.822, 4.562, 11.368], [-0.247, 4.817, 11.652], [-2.01, 8.815, 11.68], [-6.434, 7.478, 11.863], [3.354, 6.438, 12.08], [-3.079, 6.18, 13.095], [2.23, 3.831, 13.12], [-5.375, 5.286, 13.165], [-0.122, 2.727, 13.203], [-3.615, 10.427, 13.261], [-0.78, 6.98, 13.301], [1.559, 7.693, 13.38], [-2.046, 4.15, 14.163], [-5.006, 7.567, 14.213], [-2.646, 8.334, 14.28], [0.314, 4.976, 14.322], [-7.337, 6.673, 14.286], [-0.298, 9.206, 14.346], [2.724, 5.832, 14.42], [-4.05, 5.496, 15.354], [1.332, 2.973, 15.357], [-2.244, 10.538, 15.388], [-4.624, 9.701, 15.403], [-1.725, 6.277, 15.426], [-1.053, 2.118, 15.447], [0.644, 7.134, 15.551], [-3.652, 7.675, 16.451], [-3.036, 3.484, 16.467], [-5.994, 6.842, 16.459], [-0.664, 4.298, 16.495], [-4.197, 11.902, 16.502], [-1.285, 8.503, 16.515], [1.711, 5.114, 16.552], [2.09, 7.328, 17.619], [-3.248, 9.853, 17.597], [-0.318, 6.449, 17.648], [-5.607, 8.999, 17.597], [-2.684, 5.641, 17.61], [0.334, 2.256, 17.566], [-5.032, 4.79, 17.567], [0.124, 8.663, 18.653], [3.105, 5.278, 18.673], [-2.264, 7.817, 18.676], [0.712, 4.419, 18.705], [-4.62, 6.969, 18.672], [-1.654, 3.604, 18.66], [-6.982, 6.132, 18.651], [-1.863, 10.011, 19.76], [1.092, 6.61, 19.783], [-4.233, 9.146, 19.786], [-1.291, 5.748, 19.819], [-6.613, 8.305, 19.778], [-3.652, 4.91, 19.788], [-0.664, 1.55, 19.765], [-3.827, 11.349, 20.839], [-0.879, 7.965, 20.828], [2.107, 4.574, 20.833], [-3.229, 7.095, 20.852], [-0.283, 3.723, 20.902], [-5.621, 6.285, 20.847], [-2.627, 2.875, 20.836]]}}, {"contact_face": "(100)", "contact_strains_percent": [3.9, -1.3], "area_angstrom2": 98.4, "formula": "As52Cu121Ga24In28", "electron_barrier_eV": -0.14, "hole_barrier_eV": 0.66, "interface_energy_J_per_m2": 1.12, "k_mesh": [4, 2, 1], "largest_force_eV_per_angstrom": 0.035, "relaxation_settled": true, "thickest_mixed_layer_angstrom": 0.9, "contact_atoms": 121, "contact_atoms_over_3.6_angstrom_from_the_semiconductors": 84, "structure_from_the_learned_potential": {"lattice_angstrom": [[-8.308, 0.0, 0.0], [-4.154, -11.84, 0.0], [-2.584, -4.757, 41.401]], "species": ["Cu", "Cu", "Cu", "Cu", "Cu", "Cu", "Cu", "Cu", "Cu", "Cu", "Cu", "Cu", "Cu", "Cu", "Cu", "Cu", "Cu", "Cu", "Cu", "Cu", "Cu", "Cu", "Cu", "Cu", "Cu", "Cu", "Cu", "Cu", "Cu", "Cu", "Cu", "As", "As", "In", "In", "As", "In", "As", "In", "Ga", "As", "Ga", "Ga", "Ga", "As", "As", "As", "As", "As", "As", "As", "In", "In", "In", "In", "Ga", "Ga", "Ga", "Ga", "As", "As", "As", "As", "As", "In", "As", "In", "As", "In", "As", "In", "Ga", "As", "Ga", "As", "Ga", "As", "Ga", "As", "As", "In", "As", "In", "As", "In", "As", "In", "Ga", "As", "Ga", "As", "Ga", "As", "Ga", "As", "As", "In", "As", "In", "As", "In", "As", "In", "Ga", "As", "Ga", "As", "Ga", "As", "Ga", "As", "As", "As", "As", "As", "In", "In", "In", "In", "Ga", "Ga", "Ga", "As", "As", "Ga", "As", "As", "In", "As", "In", "As", "As", "In", "Cu", "As", "In", "Cu", "Cu", "Cu", "Cu", "Cu", "Cu", "Cu", "Cu", "Cu", "Cu", "Cu", "Cu", "Cu", "Cu", "Cu", "Cu", "Cu", "Cu", "Cu", "Cu", "Cu", "Cu", "Cu", "Cu", "Cu", "Cu", "Cu", "Cu", "Cu", "Cu", "Cu", "Cu", "Cu", "Cu", "Cu", "Cu", "Cu", "Cu", "Cu", "Cu", "Cu", "Cu", "Cu", "Cu", "Cu", "Cu", "Cu", "Cu", "Cu", "Cu", "Cu", "Cu", "Cu", "Cu", "Cu", "Cu", "Cu", "Cu", "Cu", "Cu", "Cu", "Cu", "Cu", "Cu", "Cu", "Cu", "Cu", "Cu", "Cu", "Cu", "Cu", "Cu", "Cu", "Cu", "Cu", "Cu", "Cu", "Cu", "Cu", "Cu", "Cu", "Cu", "Cu", "Cu", "Cu", "Cu", "Cu", "Cu", "Cu"], "cartesian_positions_angstrom": [[-3.805, -2.816, -17.466], [-3.01, -5.238, -17.459], [-3.823, -10.735, -17.472], [-4.682, -8.3, -17.465], [-6.301, -11.553, -17.456], [-10.463, -7.546, -17.451], [-4.613, -0.414, -17.444], [-1.294, -2.035, -17.426], [-8.775, -4.426, -17.413], [-5.513, -5.958, -17.418], [-7.111, -1.205, -17.417], [-7.969, -6.788, -17.41], [-7.196, -9.18, -17.413], [-9.625, -9.939, -17.426], [-6.336, -3.6, -17.36], [-5.507, -9.96, -15.822], [-2.182, -3.721, -15.78], [-11.395, -9.131, -15.802], [-5.419, -1.942, -15.728], [-2.871, -1.276, -15.682], [-3.847, -6.71, -15.665], [-4.672, -4.361, -15.656], [-0.4, -0.382, -15.624], [-8.034, -2.809, -15.647], [-8.843, -8.455, -15.65], [-6.298, -7.529, -15.65], [-9.613, -6.024, -15.621], [-10.414, -11.391, -15.587], [-7.156, -5.176, -15.536], [-7.914, -10.808, -15.484], [-3.004, -5.206, -13.915], [-8.114, -6.893, -13.829], [-4.306, -0.96, -13.712], [-6.227, -3.237, -13.637], [-6.307, -9.078, -13.551], [-8.224, -1.342, -13.479], [-10.193, -9.133, -13.525], [-4.035, -7.466, -13.4], [-2.177, -2.665, -13.409], [-8.283, -5.896, -11.499], [-2.11, -4.582, -11.518], [-8.271, -0.008, -11.397], [-4.166, -6.003, -11.374], [-4.168, -0.009, -11.374], [-6.185, -4.573, -11.42], [-6.237, -10.51, -11.402], [-10.348, -10.48, -11.33], [-8.3, -7.25, -9.401], [-4.141, -1.403, -9.35], [-8.307, -1.371, -9.34], [-4.154, -7.295, -9.29], [-2.065, -2.984, -9.368], [-6.24, -8.865, -9.341], [-6.235, -2.96, -9.342], [-10.368, -8.841, -9.292], [-8.299, -5.923, -7.274], [-4.146, -0.012, -7.266], [-8.31, -0.001, -7.257], [-4.156, -5.91, -7.242], [-2.07, -4.562, -7.286], [-6.234, -10.476, -7.281], [-6.231, -4.554, -7.274], [-10.375, -10.487, -7.268], [-8.308, -7.283, -5.193], [-10.385, -8.88, -5.193], [-4.154, -7.283, -5.193], [-6.231, -8.88, -5.193], [-4.154, -1.363, -5.193], [-6.231, -2.96, -5.193], [-8.308, -1.363, -5.193], [-2.077, -2.96, -5.193], [-8.308, -5.92, -3.116], [-10.385, -10.478, -3.116], [-4.154, -5.92, -3.116], [-6.231, -10.478, -3.116], [-4.154, 0.0, -3.116], [-6.231, -4.557, -3.116], [-8.308, 0.0, -3.116], [-2.077, -4.557, -3.116], [-8.308, -7.283, -1.038], [-10.385, -8.88, -1.038], [-4.154, -7.283, -1.038], [-6.231, -8.88, -1.038], [-4.154, -1.363, -1.038], [-6.231, -2.96, -1.038], [-8.308, -1.363, -1.038], [-2.077, -2.96, -1.038], [-8.308, -5.92, 1.038], [-10.385, -10.478, 1.038], [-4.154, -5.92, 1.038], [-6.231, -10.478, 1.038], [-4.154, 0.0, 1.038], [-6.231, -4.557, 1.038], [-8.308, 0.0, 1.038], [-2.077, -4.557, 1.038], [-8.308, -7.283, 3.116], [-10.385, -8.88, 3.116], [-4.154, -7.283, 3.116], [-6.231, -8.88, 3.116], [-4.154, -1.363, 3.116], [-6.231, -2.96, 3.116], [-8.308, -1.363, 3.116], [-2.077, -2.96, 3.116], [-8.308, -5.92, 5.193], [-10.385, -10.478, 5.193], [-4.154, -5.92, 5.193], [-6.231, -10.478, 5.193], [-4.154, 0.0, 5.193], [-6.231, -4.557, 5.193], [-8.308, 0.0, 5.193], [-2.077, -4.557, 5.193], [-4.183, -7.333, 7.218], [-8.329, -1.364, 7.256], [-4.142, -1.352, 7.281], [-8.289, -7.293, 7.291], [-10.376, -8.834, 7.211], [-6.233, -2.919, 7.239], [-2.098, -2.967, 7.265], [-6.241, -8.962, 7.383], [-8.352, 0.058, 9.259], [-4.078, 0.092, 9.282], [-4.249, -6.034, 9.282], [-10.357, -10.494, 9.217], [-6.246, -4.599, 9.258], [-8.318, -5.94, 9.357], [-2.152, -4.634, 9.37], [-6.2, -10.384, 9.651], [-2.211, -2.688, 11.22], [-8.246, -1.372, 11.286], [-10.262, -8.954, 11.272], [-4.293, -7.495, 11.342], [-4.393, -1.047, 11.499], [-6.281, -3.273, 11.452], [-3.047, -5.273, 11.679], [-8.174, -6.854, 11.697], [-5.839, -10.035, 12.545], [-6.254, -7.469, 13.118], [-8.25, -10.944, 13.266], [-7.238, -5.148, 13.333], [-10.66, -11.469, 13.347], [-0.555, -0.423, 13.398], [-9.682, -6.007, 13.403], [-8.856, -8.478, 13.371], [-8.138, -2.819, 13.429], [-2.996, -1.323, 13.467], [-4.746, -4.379, 13.45], [-3.855, -6.679, 13.506], [-11.515, -9.149, 13.511], [-5.52, -1.96, 13.54], [-2.282, -3.741, 13.578], [-7.215, -9.2, 15.032], [-9.736, -9.963, 15.118], [-6.392, -11.514, 15.129], [-6.428, -3.617, 15.148], [-8.01, -6.821, 15.124], [-4.832, -8.347, 15.134], [-5.612, -5.995, 15.164], [-7.236, -1.224, 15.202], [-1.401, -2.041, 15.205], [-10.532, -7.581, 15.186], [-8.859, -4.435, 15.202], [-3.963, -10.73, 15.189], [-3.904, -2.842, 15.266], [-4.735, -0.452, 15.252], [-3.076, -5.239, 15.276], [-5.596, -9.938, 16.921], [-11.406, -9.157, 16.907], [-8.886, -8.386, 16.892], [-6.432, -7.608, 16.918], [-3.062, -1.243, 16.957], [-0.59, -0.456, 16.95], [-10.556, -11.497, 16.953], [-8.038, -10.706, 16.916], [-4.77, -4.436, 16.95], [-2.227, -3.629, 16.964], [-8.056, -2.835, 16.951], [-5.591, -2.056, 16.953], [-3.942, -6.819, 16.94], [-9.694, -6.018, 16.934], [-7.23, -5.22, 16.938], [-3.912, -10.722, 18.699], [-9.719, -9.932, 18.684], [-7.24, -9.159, 18.708], [-4.752, -8.378, 18.695], [-1.412, -2.044, 18.702], [-7.234, -1.251, 18.697], [-4.734, -0.461, 18.683], [-6.401, -11.512, 18.709], [-3.081, -5.227, 18.679], [-8.892, -4.429, 18.699], [-6.408, -3.641, 18.703], [-3.91, -2.844, 18.686], [-10.557, -7.589, 18.674], [-8.068, -6.807, 18.689], [-5.584, -6.024, 18.693], [-10.554, -11.519, 20.448], [-8.076, -10.737, 20.458], [-5.568, -9.942, 20.465], [-11.378, -9.153, 20.455], [-8.063, -2.839, 20.445], [-5.571, -2.05, 20.437], [-3.089, -1.269, 20.451], [-0.584, -0.468, 20.458], [-9.726, -6.009, 20.445], [-7.237, -5.227, 20.447], [-4.735, -4.429, 20.436], [-2.251, -3.636, 20.442], [-8.9, -8.367, 20.461], [-6.408, -7.59, 20.464], [-3.905, -6.803, 20.45], [-4.769, -0.485, 22.212], [-6.42, -11.527, 22.184], [-3.891, -10.735, 22.212], [-9.723, -9.943, 22.224], [-6.392, -3.636, 22.184], [-3.924, -2.846, 22.207], [-1.422, -2.053, 22.205], [-7.239, -1.272, 22.21], [-8.072, -6.791, 22.229], [-5.563, -6.01, 22.186], [-3.066, -5.223, 22.189], [-8.883, -4.415, 22.19], [-7.25, -9.156, 22.224], [-4.725, -8.378, 22.223], [-10.543, -7.577, 22.229]]}, "structure_relaxed_in_r2scan": {"lattice_angstrom": [[-8.308, 0.0, 0.0], [-4.154, -11.84, 0.0], [-2.614, -4.751, 41.411]], "species": ["Cu", "Cu", "Cu", "Cu", "Cu", "Cu", "Cu", "Cu", "Cu", "Cu", "Cu", "Cu", "Cu", "Cu", "Cu", "Cu", "Cu", "Cu", "Cu", "Cu", "Cu", "Cu", "Cu", "Cu", "Cu", "Cu", "Cu", "Cu", "Cu", "Cu", "Cu", "As", "As", "In", "In", "As", "In", "As", "In", "Ga", "As", "Ga", "Ga", "Ga", "As", "As", "As", "As", "As", "As", "As", "In", "In", "In", "In", "Ga", "Ga", "Ga", "Ga", "As", "As", "As", "As", "As", "In", "As", "In", "As", "In", "As", "In", "Ga", "As", "Ga", "As", "Ga", "As", "Ga", "As", "As", "In", "As", "In", "As", "In", "As", "In", "Ga", "As", "Ga", "As", "Ga", "As", "Ga", "As", "As", "In", "As", "In", "As", "In", "As", "In", "Ga", "As", "Ga", "As", "Ga", "As", "Ga", "As", "As", "As", "As", "As", "In", "In", "In", "In", "Ga", "Ga", "Ga", "As", "As", "Ga", "As", "As", "In", "As", "In", "As", "As", "In", "Cu", "As", "In", "Cu", "Cu", "Cu", "Cu", "Cu", "Cu", "Cu", "Cu", "Cu", "Cu", "Cu", "Cu", "Cu", "Cu", "Cu", "Cu", "Cu", "Cu", "Cu", "Cu", "Cu", "Cu", "Cu", "Cu", "Cu", "Cu", "Cu", "Cu", "Cu", "Cu", "Cu", "Cu", "Cu", "Cu", "Cu", "Cu", "Cu", "Cu", "Cu", "Cu", "Cu", "Cu", "Cu", "Cu", "Cu", "Cu", "Cu", "Cu", "Cu", "Cu", "Cu", "Cu", "Cu", "Cu", "Cu", "Cu", "Cu", "Cu", "Cu", "Cu", "Cu", "Cu", "Cu", "Cu", "Cu", "Cu", "Cu", "Cu", "Cu", "Cu", "Cu", "Cu", "Cu", "Cu", "Cu", "Cu", "Cu", "Cu", "Cu", "Cu", "Cu", "Cu", "Cu", "Cu", "Cu", "Cu", "Cu", "Cu", "Cu"], "cartesian_positions_angstrom": [[-3.8, -2.819, -17.473], [-3.003, -5.238, -17.46], [-3.825, -10.748, -17.483], [-4.652, -8.306, -17.482], [-6.296, -11.548, -17.456], [-10.44, -7.543, -17.454], [-4.598, -0.42, -17.431], [-1.279, -2.026, -17.432], [-8.778, -4.425, -17.425], [-5.502, -5.966, -17.43], [-7.095, -1.205, -17.417], [-7.956, -6.783, -17.413], [-7.178, -9.174, -17.42], [-9.604, -9.948, -17.433], [-6.329, -3.611, -17.365], [-5.488, -9.953, -15.827], [-2.176, -3.711, -15.791], [-11.379, -9.154, -15.832], [-5.433, -1.955, -15.738], [-2.857, -1.27, -15.688], [-3.83, -6.725, -15.676], [-4.667, -4.371, -15.655], [-0.384, -0.364, -15.618], [-8.042, -2.828, -15.648], [-8.814, -8.455, -15.658], [-6.283, -7.523, -15.68], [-9.609, -6.013, -15.62], [-10.401, -11.394, -15.577], [-7.148, -5.181, -15.536], [-7.892, -10.794, -15.478], [-3.008, -5.189, -13.939], [-8.142, -6.883, -13.821], [-4.341, -0.937, -13.736], [-6.229, -3.272, -13.659], [-6.353, -9.076, -13.585], [-8.225, -1.352, -13.481], [-10.201, -9.109, -13.556], [-4.064, -7.447, -13.398], [-2.201, -2.661, -13.421], [-8.305, -5.901, -11.506], [-2.127, -4.577, -11.504], [-8.275, 0.003, -11.414], [-4.173, -6.013, -11.379], [-4.174, -0.013, -11.398], [-6.198, -4.579, -11.41], [-6.244, -10.508, -11.409], [-10.353, -10.466, -11.346], [-8.309, -7.245, -9.387], [-4.15, -1.384, -9.342], [-8.316, -1.36, -9.341], [-4.164, -7.294, -9.28], [-2.078, -2.973, -9.38], [-6.251, -8.87, -9.356], [-6.239, -2.95, -9.355], [-10.376, -8.842, -9.306], [-8.302, -5.921, -7.278], [-4.149, -0.007, -7.269], [-8.314, -0.0, -7.265], [-4.158, -5.906, -7.246], [-2.072, -4.557, -7.284], [-6.238, -10.474, -7.276], [-6.234, -4.549, -7.273], [-10.381, -10.485, -7.265], [-8.308, -7.283, -5.193], [-10.385, -8.88, -5.193], [-4.154, -7.283, -5.193], [-6.231, -8.88, -5.193], [-4.154, -1.363, -5.193], [-6.231, -2.96, -5.193], [-8.308, -1.363, -5.193], [-2.077, -2.96, -5.193], [-8.308, -5.92, -3.116], [-10.385, -10.478, -3.116], [-4.154, -5.92, -3.116], [-6.231, -10.478, -3.116], [-4.154, 0.0, -3.116], [-6.231, -4.557, -3.116], [-8.308, 0.0, -3.116], [-2.077, -4.557, -3.116], [-8.308, -7.283, -1.038], [-10.385, -8.88, -1.038], [-4.154, -7.283, -1.038], [-6.231, -8.88, -1.038], [-4.154, -1.363, -1.038], [-6.231, -2.96, -1.038], [-8.308, -1.363, -1.038], [-2.077, -2.96, -1.038], [-8.308, -5.92, 1.038], [-10.385, -10.478, 1.038], [-4.154, -5.92, 1.038], [-6.231, -10.478, 1.038], [-4.154, 0.0, 1.038], [-6.231, -4.557, 1.038], [-8.308, 0.0, 1.038], [-2.077, -4.557, 1.038], [-8.308, -7.283, 3.116], [-10.385, -8.88, 3.116], [-4.154, -7.283, 3.116], [-6.231, -8.88, 3.116], [-4.154, -1.363, 3.116], [-6.231, -2.96, 3.116], [-8.308, -1.363, 3.116], [-2.077, -2.96, 3.116], [-8.308, -5.92, 5.193], [-10.385, -10.478, 5.193], [-4.154, -5.92, 5.193], [-6.231, -10.478, 5.193], [-4.154, 0.0, 5.193], [-6.231, -4.557, 5.193], [-8.308, 0.0, 5.193], [-2.077, -4.557, 5.193], [-4.192, -7.335, 7.207], [-8.329, -1.364, 7.25], [-4.138, -1.346, 7.269], [-8.277, -7.289, 7.28], [-10.373, -8.828, 7.22], [-6.227, -2.916, 7.245], [-2.099, -2.965, 7.272], [-6.242, -8.974, 7.392], [-8.36, 0.069, 9.264], [-4.065, 0.095, 9.292], [-4.238, -6.057, 9.297], [-10.352, -10.499, 9.205], [-6.236, -4.608, 9.242], [-8.318, -5.948, 9.379], [-2.149, -4.64, 9.354], [-6.198, -10.363, 9.656], [-2.2, -2.694, 11.221], [-8.224, -1.368, 11.29], [-10.227, -9.007, 11.3], [-4.273, -7.515, 11.356], [-4.401, -1.049, 11.495], [-6.263, -3.301, 11.46], [-3.056, -5.248, 11.687], [-8.155, -6.871, 11.708], [-5.819, -10.014, 12.63], [-6.242, -7.441, 13.134], [-8.263, -10.958, 13.242], [-7.242, -5.145, 13.318], [-10.66, -11.466, 13.339], [-0.538, -0.422, 13.402], [-9.684, -6.007, 13.388], [-8.824, -8.491, 13.372], [-8.148, -2.835, 13.419], [-2.976, -1.313, 13.463], [-4.756, -4.398, 13.434], [-3.846, -6.671, 13.512], [-11.484, -9.152, 13.524], [-5.537, -1.957, 13.536], [-2.28, -3.738, 13.575], [-7.203, -9.191, 15.032], [-9.724, -9.967, 15.12], [-6.395, -11.51, 15.128], [-6.43, -3.631, 15.137], [-8.012, -6.817, 15.112], [-4.811, -8.346, 15.127], [-5.618, -6.001, 15.17], [-7.232, -1.229, 15.194], [-1.398, -2.039, 15.2], [-10.513, -7.577, 15.181], [-8.867, -4.442, 15.203], [-3.956, -10.731, 15.202], [-3.908, -2.844, 15.248], [-4.738, -0.46, 15.243], [-3.079, -5.231, 15.276], [-5.594, -9.937, 16.932], [-11.402, -9.154, 16.906], [-8.879, -8.382, 16.897], [-6.431, -7.615, 16.916], [-3.064, -1.245, 16.955], [-0.594, -0.461, 16.952], [-10.554, -11.5, 16.949], [-8.038, -10.711, 16.909], [-4.776, -4.432, 16.944], [-2.228, -3.625, 16.971], [-8.055, -2.835, 16.944], [-5.594, -2.065, 16.95], [-3.942, -6.82, 16.937], [-9.696, -6.012, 16.936], [-7.234, -5.223, 16.935], [-3.913, -10.723, 18.704], [-9.724, -9.93, 18.678], [-7.244, -9.165, 18.717], [-4.753, -8.379, 18.698], [-1.413, -2.044, 18.704], [-7.238, -1.246, 18.692], [-4.742, -0.468, 18.679], [-6.407, -11.514, 18.704], [-3.087, -5.226, 18.672], [-8.888, -4.422, 18.703], [-6.414, -3.642, 18.703], [-3.915, -2.843, 18.692], [-10.562, -7.583, 18.677], [-8.07, -6.805, 18.685], [-5.59, -6.027, 18.691], [-10.557, -11.519, 20.452], [-8.093, -10.742, 20.455], [-5.576, -9.94, 20.462], [-11.38, -9.147, 20.445], [-8.063, -2.833, 20.446], [-5.58, -2.051, 20.437], [-3.094, -1.269, 20.45], [-0.595, -0.467, 20.457], [-9.735, -6.005, 20.44], [-7.247, -5.224, 20.457], [-4.742, -4.432, 20.425], [-2.259, -3.633, 20.439], [-8.906, -8.364, 20.463], [-6.418, -7.588, 20.459], [-3.914, -6.801, 20.455], [-4.775, -0.485, 22.213], [-6.43, -11.521, 22.179], [-3.905, -10.728, 22.206], [-9.743, -9.94, 22.221], [-6.404, -3.637, 22.191], [-3.938, -2.846, 22.201], [-1.428, -2.055, 22.21], [-7.25, -1.262, 22.21], [-8.084, -6.788, 22.228], [-5.576, -6.004, 22.19], [-3.079, -5.221, 22.184], [-8.896, -4.412, 22.192], [-7.265, -9.159, 22.225], [-4.743, -8.374, 22.217], [-10.554, -7.571, 22.233]]}}], "notes_on_the_results": {"notes": ["at electron barriers under 0.17 eV the Fermi level is inside r²SCAN's own conduction band, whose electrons may hold the barrier up", "in 1 of its 4 cells the two crystals have mixed, so the interface isn't abrupt: the barrier there is that of the mixed layer found, and not of the contact's own crystal and face, and the interface energy includes the heat of that reaction, as far as this thin cell and short search let it go", "the calculated gap is 0.2 to 0.4 eV narrower than the measured one"]}, "run_times": ["structure search with the learned potential PET-MAD, 8 runs (103 to 225 atoms): 483 to 1,043 s each on 16 vCPUs (AMD EPYC, Intel Xeon).", "r²SCAN relaxation in our DFT code, 2 runs (144 to 162 atoms): 228 to 766 s each on 16 vCPUs (AMD EPYC, Intel Xeon).", "r²SCAN single point in our DFT code (144 atoms): 2,114 s on 60 vCPUs (Intel Xeon).", "r²SCAN relaxation in our DFT code, 2 runs (213 to 225 atoms): 619 to 627 s each on 60 vCPUs (AMD EPYC).", "r²SCAN single point in our DFT code, 3 runs (162 to 225 atoms): 202 to 502 s each on 60 vCPUs (AMD EPYC, Intel Xeon)."]}